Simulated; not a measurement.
{"formula": "Hf3Rh4As4", "space_group": "Pm", "property": "electric field gradients and quadrupole couplings", "method": {"name": "r²SCAN", "program": "dft", "known_error": "In our tests on 74 crystals, 83 quadrupole couplings of various elements lay typically 10% from the measured ones, and within 25% four times in five, though small ones can be far off."}, "notes": ["The gradients are for atoms at rest. Vzz is the tensor's principal value of largest size. A coupling is the size of eQVzz/h, for the isotope's tabulated quadrupole moment Q (Stone, IAEA, INDC(NDS)-0833, 2021). A site's number counts its element's sites in the structure's order.", "Spin–orbit coupling is left out, which can move the gradients at and beside Hf. In our tests it moved some heavy elements' by next to nothing, and Bi's in Bi₂Se₃ by over half."], "caution": "Some of these results are doubtful; see the notes after them.", "structure": {"cell": {"a": 6.411, "b": 3.952, "c": 7.479, "beta": 90.64}, "sites": [["Hf", "1a", 0, 0, 0], ["Hf", "1a", 0.4892, 0, 0.85], ["Hf", "1b", 0.5524, 0.5, 0.4809], ["Rh", "1a", 0.3973, 0, 0.2268], ["Rh", "1a", 0.8721, 0, 0.6193], ["Rh", "1b", 0.1979, 0.5, 0.7366], ["Rh", "1b", 0.6811, 0.5, 0.1076], ["As", "1a", 0.2461, 0, 0.5306], ["As", "1a", 0.785, 0, 0.3008], ["As", "1b", 0.2778, 0.5, 0.069], ["As", "1b", 0.7949, 0.5, 0.7932]], "relaxed_in": "r²SCAN", "starting_structure": "a calculated one from the Open Quantum Materials Database"}, "values": {"sites": {"Hf1": {"Vzz_1e21_V_per_m2": -9.55, "asymmetry": 0.12, "isotope": "177Hf", "quadrupole_coupling_size_MHz": 778, "highest_NQR_line_MHz": 167}, "Hf2": {"Vzz_1e21_V_per_m2": -9.78, "asymmetry": 0.0, "isotope": "177Hf", "quadrupole_coupling_size_MHz": 797, "highest_NQR_line_MHz": 171}, "Hf3": {"Vzz_1e21_V_per_m2": -15.8, "asymmetry": 0.78, "isotope": "177Hf", "quadrupole_coupling_size_MHz": 1290, "highest_NQR_line_MHz": 258}, "Rh1": {"Vzz_1e21_V_per_m2": 4.42, "asymmetry": 0.39}, "Rh2": {"Vzz_1e21_V_per_m2": 4.43, "asymmetry": 0.89}, "Rh3": {"Vzz_1e21_V_per_m2": 2.42, "asymmetry": 0.0}, "Rh4": {"Vzz_1e21_V_per_m2": 4.15, "asymmetry": 0.76}, "As1": {"Vzz_1e21_V_per_m2": -3.92, "asymmetry": 0.5, "Vzz_axis": "at 25° to its shortest bond (to Rh)", "isotope": "75As", "quadrupole_coupling_size_MHz": 29.5, "highest_NQR_line_MHz": 15.4}, "As2": {"Vzz_1e21_V_per_m2": -11.6, "asymmetry": 0.26, "Vzz_axis": "towards a neighbouring Hf", "isotope": "75As", "quadrupole_coupling_size_MHz": 87.2, "highest_NQR_line_MHz": 44.1}, "As3": {"Vzz_1e21_V_per_m2": 8.01, "asymmetry": 0.67, "Vzz_axis": "at 65° to its shortest bond (to Rh)", "isotope": "75As", "quadrupole_coupling_size_MHz": 60.3, "highest_NQR_line_MHz": 32.3}, "As4": {"Vzz_1e21_V_per_m2": -1.95, "asymmetry": 0.78, "Vzz_axis": "at 77° to its shortest bond (to Rh)", "isotope": "75As", "quadrupole_coupling_size_MHz": 14.7, "highest_NQR_line_MHz": 8.06}}}, "ground_state": {"method": "r²SCAN", "program": "dft", "energy_above_hull_meV_per_atom": 88, "magnetic_order": "none"}, "notes_on_the_results": {"notes": ["By Löwdin's projections, As1's p orbital along the axis of Vzz holds 1.25 electrons, and the two across it 1.20 each on average; As2's p orbital along the axis of Vzz holds 1.30 electrons, and the two across it 1.17 each on average; As3's p orbital along the axis of Vzz holds 1.17 electrons, and the two across it 1.25 each on average. These counts move charge from anions to cations, so they compare only between sites with like neighbours, and to about 0.03 electron. In our tests an imbalance of under 0.2 electron followed the gradient poorly.", "At Hf1, Hf2, Hf3, Rh1, Rh2, Rh3 and Rh4, a coarser mesh of k-points may change the gradient by up to a quarter, or by 0.04 × 10²¹ V/m² where it is small.", "Where the asymmetry is near 1, Vzz's sign and axis say little."]}, "run_times": {"this_property": ["r²SCAN single point with electric field gradients, 2 runs (11 atoms): 36 s (480 k-points) and 55 s (924 k-points) on 16 vCPUs (Intel Xeon).", "r²SCAN single point (11 atoms, 480 k-points): 50 s on 16 vCPUs (Intel Xeon).", "Together these used 38 vCPU-minutes."]}}